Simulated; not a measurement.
{"formula": "Tb2Ti2O7", "space_group": "Fd-3m", "property": "Seebeck coefficient against doping and temperature", "of": {"carriers": "electrons"}, "method": {"name": "Boltzmann equation at a constant relaxation time, on r²SCAN's bands with spin–orbit coupling", "program": "VASP 6.6.1 and BoltzTraP2 26.3.1", "known_error": "In our only tests with gaps over 1 eV in r²SCAN, on three oxides and TiCoSb, whose gaps reach 2.2 eV, it fell short of all 14 measured coefficients, typically by a third."}, "notes": ["The bands are VASP's, with its own PAW files, since our DFT code can't give spin–orbit coupling with the PAW files that we made to hold 4f in the core. So their gap without the coupling can differ from the ground state's.", "BoltzTraP2 interpolated the bands from 68 k-points that symmetry leaves distinct, and misses further points near the edges by about 3 meV.", "Each mass is that of one parabolic band with as many electrons and the same conductivity or Seebeck coefficient.", "While one sign of carrier conducts, the coefficient depends on how the relaxation time changes with energy, and not on its length. The second set of values has scattering in proportion to the density of states, which in doped crystals missed measurements by more, nearly always falling short, and sometimes had the wrong sign.", "Doping only moves the Fermi level in the static crystal's bands, which is crude at 10²¹ per cm³. Phonon drag and polarons are left out, and whether the crystal can be so doped or so heated isn't calculated.", "The remaining notes are on the crystal's structure and ground state.", "A real form can lie above another if it is made at high pressure or temperature. DFT can also misrank two forms, as r²SCAN puts rutile above anatase, and hcp Co above bcc.", "Tb is calculated as trivalent, with its 4f electrons held in the core, so their moment and levels are left out. Its PAW file is pslibrary's, regenerated with an added f projector that was set by agreement with VASP.", "Tb's filled 4f level can really lie above the anions' bands, and narrow the gap greatly.", "The gap in r²SCAN is usually too narrow, unless a real 4f level lies inside it."], "caution": "Some of these results are doubtful; see the notes after them.", "structure": {"origin_choice": 2, "cell": {"a": 10.119}, "sites": [["Tb", "16c", 0, 0, 0], ["Ti", "16d", 0.5, 0.5, 0.5], ["O", "8a", 0.125, 0.125, 0.125], ["O", "48f", 0.4208, 0.125, 0.125]], "relaxed_in": "r²SCAN", "starting_structure": "a calculated one from the Materials Project"}, "values": {"net_doping_per_cm3": [1e+18, 1e+19, 1e+20, 1e+21], "seebeck_coefficient_microvolt_per_K": {"300 K": [-561, -365, -187, -100], "600 K": [-729, -532, -340, -185], "900 K": [-822, -624, -428, -244]}, "seebeck_coefficient_with_scattering_by_density_of_states_microvolt_per_K": {"300 K": [-485, -289, -108, 17], "600 K": [-611, -414, -220, -50], "900 K": [-700, -502, -305, -118]}, "conductivity_over_relaxation_time_1e18_per_ohm_m_s": {"300 K": [0.023, 0.23, 2.1, 13], "600 K": [0.012, 0.12, 1.1, 8.7], "900 K": [0.0069, 0.069, 0.68, 6.0]}, "fermi_level_above_the_conduction_band_bottom_eV": {"300 K": [-0.1, -0.04, 0.03, 0.13], "600 K": [-0.3, -0.18, -0.06, 0.08], "900 K": [-0.54, -0.36, -0.18, 0.0]}, "conductivity_mass_in_electron_masses": {"300 K": [1.2, 1.2, 1.4, 2.3], "600 K": [2.4, 2.4, 2.5, 3.2], "900 K": [4.1, 4.1, 4.2, 4.7]}, "seebeck_mass_in_electron_masses": {"300 K": [1.7, 1.7, 1.8, 3.6], "600 K": [3.1, 3.1, 3.2, 4.2], "900 K": [4.3, 4.3, 4.3, 4.6]}, "highest_power_factor_over_relaxation_time_1e10_W_per_m_K2_s": {"300 K": 13, "600 K": 30, "900 K": 35}, "doping_at_that_power_factor_per_cm3": {"300 K": 1e+21, "600 K": 1e+21, "900 K": 1e+21}, "seebeck_coefficient_at_that_power_factor_microvolt_per_K": {"300 K": -100, "600 K": -185, "900 K": -244}, "gap_of_these_bands_eV": 3.28}, "ground_state": {"method": "r²SCAN", "program": "our DFT code", "energy_above_hull_meV_per_atom": 16, "magnetic_order_without_4f_moments": "none"}, "notes_on_the_results": {"notes": ["The bands have a gap of 3.28 eV, against a gap of 3.28 eV without spin–orbit coupling. The 4f electrons of Tb are held in the core. That leaves out their moments, which would scatter the carriers, and their levels, which may lie in the gap and trap them.", "Within 0.3 eV of their bottom, the conduction bands have minima at Γ (one valley, shared by 2 bands), at Γ (one valley, 0.16 eV higher), at Γ (one valley, shared by 2 bands, 0.19 eV higher), at Γ (one valley, 0.20 eV higher) and further off at other points. Valleys with a barrier of under 15 meV between them count as one.", "The highest power factor is sought among the dopings of 10¹⁷ to 10²¹ per cm³ that give the coefficient the carriers' own sign, and leave the Fermi level within 0.5 eV of the gap. At 300, 600 and 900 K it is still rising at one of those limits.", "The remaining notes are on the crystal's structure and ground state.", "The crystal lies 16 meV per atom above another structure of this formula, one from the Materials Project in space group P2_1."]}, "run_times": {"this_property": ["VASP, r²SCAN single point, 2 runs (22 atoms): 2.1 min (3×3×3 k-mesh, light settings) and 7.3 min (5×5×5 k-mesh) on 4 vCPUs.", "VASP, r²SCAN single point with band energies (22 atoms, 4×4×4 k-mesh, bands at 25 k-points): 12 min on 4 vCPUs (Intel Xeon).", "VASP, r²SCAN+SOC single point with band energies, 3 runs (22 atoms, 4×4×4 k-mesh): from 21 min (bands at 16 k-points) to 68 min (bands at 68 k-points) on 16 vCPUs (AMD EPYC), summing to 1.9 h.", "BoltzTraP2, band interpolation and Boltzmann transport (22 atoms, 23 bands, 68 irreducible k-points): 7 s on 4 vCPUs (AMD EPYC).", "BoltzTraP2, band interpolation and search for valleys (22 atoms, 23 bands, 68 irreducible k-points): 3 s on 4 vCPUs (AMD EPYC).", "Together these used 31 vCPU-hours."]}}